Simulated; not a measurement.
{"formula": "Rb2Zn2Te2S", "space_group": "C2/m", "property": "refractive index and optical absorption", "method": {"name": "r²SCAN+rVV10 by independent particles, moved to HSE06's gap, without excitons, local fields, phonons or spin–orbit coupling", "program": "dft", "known_error": "In our tests on 54 crystals with direct gaps over 1.2 eV, it missed the refractive index measured below the gap by 3% on average, while Abbe numbers were about a quarter too high, and absorption near the edge was often only half the measured."}, "notes": ["If p, d or f levels of Te form a band edge, spin–orbit coupling mixes them, which can brighten a weak or forbidden transition, though not one that parity forbids, and can shrink the spread between polarisations.", "The onsets share the error of HSE06's gap. In our tests on 150 semiconductors to which it gave 1 to 4 eV, HSE06 missed the measured gap by 0.3 eV on average, and was up to about 1 eV too narrow in ionic ones.", "Coordinates of k are in the reciprocal axes of the conventional cell.", "The remaining notes are on the crystal's structure and ground state.", "The gap in r²SCAN+rVV10 is typically 20 to 30% too narrow, by our tests.", "With spin–orbit coupling a gap in r²SCAN+rVV10 is usually too narrow, so it needn't be nearer the real one than the gap without."], "caution": "Some of these results are doubtful; see the notes after them.", "structure": {"cell": {"a": 13.767, "b": 4.363, "c": 8.433, "beta": 121.61}, "sites": [["Rb", "4i", 0.4439, 0, 0.6816], ["Zn", "4i", 0.1829, 0, 0.0671], ["Te", "4i", 0.1942, 0, 0.7501], ["S", "2a", 0, 0, 0]], "relaxed_in": "r²SCAN+rVV10", "starting_structure": "a guess, made by putting other elements into a known structure and scaling its cell"}, "values": {"refractive_index_at_long_wavelengths": 2.3, "electronic_permittivity": 5.31, "refractive_index_at_589_nm": 2.48, "refractive_index_at_589_nm_by_polarisation": {"nearly perpendicular to the ab plane": 2.4, "at 9° from a": 2.43, "along b": 2.59}, "birefringence_at_long_wavelengths": 0.124, "birefringence_at_589_nm": 0.197, "abbe_number": null, "onset_of_direct_absorption_at_1_per_μm_eV": 2.7, "onset_above_band_gap_eV": 0.29, "onset_of_direct_absorption_at_10_per_μm_eV": 3.58, "direct_absorption_at_589_nm_per_μm": 0, "efficiency_of_an_ideal_solar_cell_0.5_μm_thick_by_direct_absorption_percent": 7.7}, "ground_state": {"method": "r²SCAN+rVV10", "program": "dft", "energy_above_hull_meV_per_atom": 39, "magnetic_order": "none"}, "notes_on_the_results": {"notes": ["Every transition is moved up by 0.55 eV, which makes the least direct gap 2.68 eV, as in HSE06. The band gap in HSE06 is 2.41 eV, and without phonons nothing is absorbed between the two.", "The transition across r²SCAN+rVV10's least direct gap, at a point near k = (0.9, 0, −0.2), is weak: its Kane energy 2|p|²/m is 0.46 eV, as a mean over polarisations. The first transition at that point whose mean Kane energy is 1 eV or more lies 0.25 eV higher.", "Some polarisation reaches 1 per μm at 2.68 eV, and at 3.30 eV all of them do, a spread of 0.61 eV. The first polarisation lies along b and the last at 20° from a, 90° apart.", "Up to 10 eV, the mean ε₂, smoothed by 0.1 eV, has a peak of 9.7 at 6.0 eV.", "The mean index rises by 0.1830 from 656 to 486 nm, for an Abbe number of 8.1, which doesn't count, since the crystal absorbs at or near those wavelengths.", "Sunlight (AM1.5G) offers 7.4 mA/cm² above the band gap of 2.41 eV, of which a film 500 nm thick on a mirror, with no reflection at its front, absorbs 4.0 by direct transitions. With only the radiative loss of a perfect absorber with that gap, a film's efficiency would be 7.7%.", "Spin–orbit coupling, which is left out, narrows the least direct gap by 0.11 eV, and may move the onsets by as much."]}, "run_times": {"this_property": ["HSE06 single point with band energies (7 atoms, 54 k-points, bands at 5 k-points): 15 s on 16 vCPUs (Intel Xeon).", "r²SCAN+rVV10 single point with independent-particle optics (7 atoms, 80 k-points, 20-point k-mesh for the optics, 79 bands, k·p interpolation between the k-points): 45 s on 4 vCPUs (Intel Xeon).", "r²SCAN+rVV10 single point with independent-particle optics (7 atoms, 80 k-points, 1 k-point for the optics, 14 empty bands): 33 s on 4 vCPUs (Intel Xeon).", "Together these used 9.2 vCPU-minutes."]}}